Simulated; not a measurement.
{"formula": "TiNi15Sn4", "space_group": "P4/mmm", "property": "relaxed structure and formation energy", "method": {"name": "r²SCAN", "program": "dft", "known_error": "On alloys and other crystals with few anions or none in our tests, it missed measured formation enthalpies by 0.05 eV per atom and volumes by 1.5% on average. Its competing phases and elements may have used any of our builds. Put on one zero, their energies agreed within 0.13 meV per atom in nine of ten, but about one magnetic run in fifty ended in another state."}, "notes": ["A learned potential took the relaxation's first steps, and DFT finished it. No distortion of lower symmetry was looked for, except any that an order of spins or orbitals brings, so the crystal may be unstable against one.", "The values with spin–orbit coupling rest on a further run, with no atom moved. All the others leave it out.", "The hull is built from a list of measured and predicted phases of these elements, in the same method. Most of those were relaxed by a learned potential and then loosely by DFT, which in a few left the potential's cell as it was.", "In our tests the cohesive energies of 22 transition metals missed by 0.4 eV per atom on average, and a compound carries its elements' errors in proportion.", "The states at the Fermi level are averaged over about 0.1 eV.", "A label such as Ni1 counts that element's sites, in the structure's order.", "The formation energy is relative to ω-Ti (lower in r²SCAN than its usual form), ferromagnetic fcc Ni and grey Sn.", "Our list of phases has no other structure of this formula, so none was compared.", "r²SCAN puts grey tin, the reference for Sn, about 0.1 eV per atom too far below white tin, the metal (against the real difference in Mehl et al., arXiv:2010.07168). So a metal's formation energy can be about 0.1 eV too high for each Sn atom, as our fit to measured intermetallics also finds, with a wide scatter. That changes its energy above the hull only where elemental Sn is a competing phase."], "values": {"formation_energy_eV_per_atom": -0.196, "energy_above_hull_meV_per_atom": 5, "cohesive_energy_eV_per_atom": 4.57, "band_gap_eV": 0.0, "states_at_fermi_level_per_eV_per_atom": 0.47, "unenhanced_sommerfeld_coefficient_mJ_per_K2_per_mol_of_atoms": 1.1, "density_g_per_cm3": 9.47, "volume_Å3_per_atom": 12.31, "magnetic_order": "none", "formation_energy_with_spin_orbit_eV_per_atom": -0.195, "band_gap_with_spin_orbit_eV": 0.0, "states_at_fermi_level_with_spin_orbit_per_eV_per_atom": 0.47, "dimensions_of_bonding": 3, "is_polar": false, "nearest_neighbours_Å": {"Ni–Ni": 2.51, "Ti–Ni": 2.51, "Ni–Sn": 2.6}, "neighbours": {"Ti": "12 Ni (8 at 2.51 and 4 at 2.60 Å) [cuboctahedron]", "Ni1": "8 Ni at 2.51 Å and 4 Ti at 2.60 Å [cuboctahedron]", "Ni2, Ni3, Ni4 and Ni6": "8 Ni at 2.60 to 2.62 Å and 4 Sn at 2.60 to 2.61 Å [cuboctahedron]", "Ni5": "2 Ti at 2.51 Å, 8 Ni (2 at 2.51, 4 at 2.60 and 2 at 2.62 Å) and 2 Sn at 2.62 Å [cuboctahedron]", "Sn1 and Sn2": "12 Ni at 2.60 to 2.62 Å [cuboctahedron]"}, "shortest_distances_of_other_pairs_Å": {"Ti–Sn": 3.57, "Ti–Ti": 3.67, "Sn–Sn": 3.67}, "lowest_mixture_of_other_formulas": [{"formula": "Ni3Sn2", "space_group": "Pnma", "share_of_atoms": 0.5, "formation_energy_eV_per_atom": -0.215, "structure_is_from": "the Materials Project"}, {"formula": "Ni", "share_of_atoms": 0.3}, {"formula": "TiNi3", "space_group": "P6_3/mmc", "share_of_atoms": 0.2, "formation_energy_eV_per_atom": -0.465, "structure_is_from": "the Materials Project"}], "energy_above_that_mixture_meV_per_atom": 5}, "structure": {"cell": {"a": 3.672, "c": 18.252}, "sites": [["Ti", "1a", 0, 0, 0], ["Ni", "1c", 0.5, 0.5, 0], ["Ni", "2e", 0, 0.5, 0.5], ["Ni", "2h", 0.5, 0.5, 0.1962], ["Ni", "2h", 0.5, 0.5, 0.3983], ["Ni", "4i", 0, 0.5, 0.0936], ["Ni", "4i", 0, 0.5, 0.297], ["Sn", "2g", 0, 0, 0.1957], ["Sn", "2g", 0, 0, 0.3987]], "relaxed_in": "r²SCAN", "before_relaxation": {"source": "a calculated one from the Alexandria database", "space_group": "P4/mmm", "cell": {"a": 3.718, "c": 18.451}, "sites": [["Ti", "1a", 0, 0, 0], ["Ni", "1c", 0.5, 0.5, 0], ["Ni", "2e", 0, 0.5, 0.5], ["Ni", "2h", 0.5, 0.5, 0.1962], ["Ni", "2h", 0.5, 0.5, 0.3981], ["Ni", "4i", 0, 0.5, 0.0935], ["Ni", "4i", 0, 0.5, 0.2969], ["Sn", "2g", 0, 0, 0.1957], ["Sn", "2g", 0, 0, 0.3987]]}}, "notes_on_the_results": {"notes": ["The relaxed crystal is itself among the listed phases, one from Alexandria.", "No lower state came from starting with parallel spins."]}, "run_times": {"relaxation_and_ground_state": ["The learned potential PET-OMat, first guess at the structure, which DFT may not use (20 atoms): 7 s on 4 vCPUs (AMD EPYC).", "r²SCAN single point, 4 runs (20 atoms): from 12 s (128 k-points, light settings) to 36 s (128 k-points, spin-polarised, light settings) on 4 vCPUs (Intel Xeon), summing to 1.9 min.", "r²SCAN single point (20 atoms, 900 k-points): 34 s on 16 vCPUs (Intel Xeon).", "r²SCAN relaxation (20 atoms, 144 k-points, 6 steps): 16 s on 16 vCPUs (Intel Xeon).", "r²SCAN single point with band energies (20 atoms, 256 k-points, bands at 124 k-points): 17 s on 16 vCPUs (Intel Xeon).", "r²SCAN single point with density of states (20 atoms, 98 k-points, 784-point k-mesh for the density of states): 11 s on 16 vCPUs (AMD EPYC).", "r²SCAN+SOC single point with density of states (20 atoms, 98 k-points, 784-point k-mesh for the density of states): 1.8 min on 16 vCPUs (Intel Xeon).", "Together these used 57 vCPU-minutes."]}}